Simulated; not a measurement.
{"formula": "Ca2IrZn", "space_group": "Amm2", "property": "Mössbauer parameters", "of": {"nucleus": "193Ir"}, "method": {"name": "r²SCAN", "program": "dft", "known_error": "These runs use's own PAW data, which differ from the ground state's."}, "notes": ["Spin–orbit coupling is left out, which can move the gradients at and beside Ir. In our tests it moved some heavy elements' by next to nothing, and Bi's in Bi₂Se₃ by over half."], "structure": {"cell": {"a": 4.255, "b": 4.244, "c": 10.541}, "sites": [["Ca", "2a", 0, 0, 0], ["Ca", "2b", 0.5, 0, 0.2834], ["Ir", "2a", 0, 0, 0.7011], ["Zn", "2b", 0.5, 0, 0.5833]], "relaxed_in": "r²SCAN", "starting_structure": "a calculated one from the Alexandria database"}, "values": {"sites": {"Ir": {"isomer_shift_mm_per_s": 1.64, "quadrupole_splitting_mm_per_s": 1.29, "Vzz_1e21_V_per_m2": 8.16, "asymmetry": 0.4, "Vzz_axis": "along b"}}}, "ground_state": {"method": "r²SCAN", "program": "dft", "energy_above_hull_meV_per_atom": 46, "magnetic_order": "none"}, "notes_on_the_results": {"notes": ["The parameters are for atoms at rest. Velocities are for the γ ray of 73 keV. The splitting has the sign of eQVzz, for the ground level's tabulated quadrupole moment Q of +751 mb (Stone, IAEA, INDC(NDS)-0833, 2021).", "By Löwdin's projections in the DFT code, Ir's d orbitals hold 8.51 electrons, and dxy + dx²−y² − (dxz + dyz)/2 − dz² is −0.07, with z along the axis of Vzz. These counts move charge from anions to cations, so they compare only between sites with like neighbours, and to about 0.03 electron. A positive imbalance makes Vzz more positive, but uneven p orbitals, which aren't counted, often outweigh it.", "The isomer shift is against Ir metal, from the density at the nucleus by a straight line that is fitted to the measured shifts of 7 sites. So few sites make the known error itself unsure, and five of them are complex ions, which we calculated in salts of our own choice."]}, "run_times": {"this_property": ["r²SCAN single point with electric field gradients (4 atoms, 10,880 k-points): 4.5 min on 4 vCPUs (Intel Xeon).", "r²SCAN single point with electric field gradients on a coarser k-mesh as a check (4 atoms, 4,320 k-points): 64 s on 4 vCPUs (Intel Xeon).", "r²SCAN single point (4 atoms, 2,304 k-points): 37 s on 4 vCPUs (AMD EPYC).", "Together these used 25 vCPU-minutes."]}}